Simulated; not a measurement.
{"film": "amorphous In–Ga–Zn oxide (In:Ga:Zn = 2:1:2)", "defect": "one H in an oxygen vacancy", "series": "Single H atoms in oxygen vacancies in amorphous In–Ga–Zn oxide (In:Ga:Zn = 2:1:2), from site to site", "method": "Plane-wave PAW DFT in our DFT code, at the one k-point (¼, ¼, ¼) and at the film's own fixed lattice. r²SCAN found the structures, with the middle of a smooth cutoff at 330 eV in the searches and then at 540 eV. HSE06, DD-PBE0 and HISS are single points at those structures, at 510 eV. DD-PBE0 has 1/ε∞ = 0.265 of exact exchange, by the film's calculated ε∞, and HISS is a double range-separated hybrid. An even number of electrons was relaxed without spin, and then tested for a lower magnetic state in r²SCAN, but in the hybrids only at saddles with a narrow gap. \"HSE06, relaxed\" is no single point, but has each structure converged again in HSE06. At each charge DFT relaxed starting structures about the site, and for a full shell that stayed there a learned potential proposed more. The lowest form at the site was taken, which needn't be the lowest in the cell. Where hops were searched, it then settled, step by step, into any lower minimum that it reaches with its electrons kept, either over less than 0.2 eV or, if that minimum is no hop away, by a way no higher than its lowest hop. Values are for the settled form unless they say otherwise. Only forms with the H on metal were searched, and a hydroxyl beside trapped electrons may lie lower. Further electrons count as the defect's if a metal within 4.2 Å of the H has a good share of them, so their trap may be a new bond beside it. Some starts at −1 moved metals or an O by 1 to 3 Å to make room for one, and how fast such a form arises is unknown. The learned potential followed up only the first round of those starts, and only where that gave a new or lower form. A formation energy has the Fermi level at the conduction edge, counts O from ½O₂ and H from ½H₂ at rest, and has Kumagai and Oba's correction for a charge's images. A level (q/q′) is the Fermi level at which those charges tie. Levels are counted from the same method's conduction edge in the perfect cell, with its atoms at rest, so a negative one is in the gap and a positive one in the band. That edge is at Γ, from a 2×2×2 mesh. Electrons that spread over more than a quarter of the atoms are the band's, and give no value. Atoms' shares and charges, lengths and harmonic wavenumbers are r²SCAN's. A free energy adds the ideal gas and three modes for each atom that comes or goes, and no other change in the film's vibrations or edges. To see whether the glass itself had relaxed, each full shell's form was undone, with any missing O put back in the best of up to 25 holes. A form one hop away wasn't, and may include such a gain. It's the end of one of the lowest few hops, and others may end lower. In, Ga and Zn count as bonded to O within 2.65, 2.35 and 2.5 Å, and to H within 2.45, 2.2 and 2.25. A bond to O is broken or made if it passes that by 0.15 Å on both sides. Coordinates are in Å from the O, the vacant site, the H or the middle of two H.", "film's_making": "The film is modelled by 7 cubic, periodic and stoichiometric cells of 161 atoms, with no surface and no hydrogen of their own. A learned potential cooled each from a melt, at 10 K/ps from 1,900 to 700 K, at no pressure. 1 more of this film's cells was dropped for beginning to crystallise. r²SCAN relaxed the cells to zero pressure, though a cube keeps a shear stress of about 1 GPa, and aged them: it put a vacancy (neutral, and +2) or a proton at each O, or a hydride beside each metal atom, relaxed, undid that and relaxed again, and kept any form that was over 0.04 eV lower with no O–O or metal–metal bond. A wider search can still find lower ones. A sputtered or ALD film isn't made so, and its structure may differ.", "known_errors": "At 34 sites r²SCAN's search was repeated with twice the effort and another seed. Of their 60 forms, 49 kept their energy within 0.05 eV. Seven came out lower, by up to 0.4 eV (about 30% of r²SCAN's gap), and four higher, by up to 0.75. Forms in five compositions were relaxed again in cells eight times as large, in r²SCAN at the lower cutoff and with no new search. Some bare vacancies then gave their electrons to the band, and fell by 0.4 to 1.5 eV (30% of r²SCAN's gap or more), so the small cell can hold forms that a film wouldn't. They were all three neutral ones whose filled level lay within 0.3 eV of the conduction edge, three of 13 from there to 0.7, and seven of nine at +1 within 0.6, but none of 13 deeper forms. With electrons kept at the defect, 39 levels moved by 0.05 eV (root mean square; 4% of that gap), and 81 formation energies by 0.06, but 20 others, in which more than five atoms move over 0.5 Å, by 0.18 (15%). At the same structures, 16 r²SCAN levels differed in VASP by 0.04 eV, and 40 formation energies by 0.07 (root mean squares; 3 and 5% of the gap). From each method's conduction edge, 29 levels lay on average 0.57 eV higher in r²SCAN than in the RPA with G₀W₀'s edge, and 0.40 higher in HSE06 (19 and 14% of G₀W₀'s gap). DD-PBE0's and HISS's differed from the RPA's by 2 and 5% of it (root mean squares), though their gaps are 17% wider. Those tests were made before starts that rearrange the film were added at −1. With about twice the starts, that form's energy then stayed within 0.05 eV at 11 of 16 sites, fell at two, by up to 0.7 eV (about half of r²SCAN's gap), and rose at three, by up to 0.5. In cells eight times as large, 20 forms with two electrons trapped beside one H were relaxed again too. Five of the nine whose filled level lay over r²SCAN's conduction edge or within 0.3 eV of it gave them to the band, but none of 11 deeper ones. With their electrons kept, their levels moved by 0.05 eV (root mean square; 3% of r²SCAN's gap). ", "lab_check": "We found no measured thermodynamic level or formation energy of this defect in an amorphous film, so those and their trends with composition are unchecked. In crystalline ZnO, r²SCAN makes H on an O site a shallow donor, as is observed. Five of hydrogen's harmonic wavenumbers in crystalline ZnO and In₂O₃ were 5.3% from measured ones in r²SCAN (root mean square, with the stretches' anharmonicity taken out), which just misses our bar of 5%. This defect's two were 8% low and 5% high. HSE06's gap of amorphous InGaZnO₄ is 21% under measured ones, and DD-PBE0's and HISS's are 8 to 9% over.", "cell": {"atoms": "In28 Ga14 Zn28 O91", "side_Å": 12.82, "film's_density_g/cm³": 6.03}, "site": "cell 6, site 117 (In2Zn), an O that was chosen at random, apart from its cell's others", "that_O_in_the_perfect_film": {"its_metals_(and_how_many_O_each_has)": "Zn at 1.97 Å (4 O), In at 2.04 Å (6 O), In at 2.09 Å (5 O)", "Bader_charge_e": -1.29, "electron's_potential_energy_over_the_mean_at_O_eV": 0.73, "atoms_within_3.5_Å_xyz": "O 0.00 0.00 0.00; Zn 1.71 0.54 0.82; In 0.43 -0.89 -1.78; In -0.99 1.57 0.95; Zn -1.34 -2.35 0.42; O 0.71 1.57 2.21; O -0.38 -1.86 2.10; O 1.33 1.04 -2.42; O -2.37 0.31 1.94; O 2.51 -1.20 1.41; O -0.43 -2.83 -1.25; O -0.71 3.03 -0.45; O 2.29 -1.92 -1.24; O -1.61 -0.93 -2.71; O 2.94 1.71 -0.17"}, "cell's_gap_eV": {"r²SCAN": 1.3, "HSE06": 2.38, "DD-PBE0": 3.22, "HISS": 3.32, "HSE06, relaxed": 2.44}, "calculated_static_permittivity_in_the_correction": 13.2, "charges": [{"charge": "+1", "starting_structures": "23", "hydrogen_is": "H on metal", "hydrogen": [{"nearest_O_Å": 2.705, "its_metals": "Zn at 1.87 Å (3 O), In at 1.97 Å (5 O), In at 2.18 Å (4 O)", "Bader_charge_e": -0.48}], "from_the_chosen_site_Å": 0.27, "film's_change": {"furthest_move": "O by 0.20 Å"}, "atoms_within_3.5_Å_xyz": "H 0.00 0.00 0.00; Zn 1.58 0.46 0.90; In 0.23 -1.00 -1.68; In -1.20 1.49 1.05; O 0.51 1.43 2.24; O 1.06 0.91 -2.34; O -0.56 -1.89 1.99; O -1.02 2.75 -0.50; O 2.26 -1.30 1.44; O 2.07 -1.99 -1.19; Zn -1.64 -2.62 0.48; O -2.51 0.13 1.87; O 2.71 1.62 -0.15; O -0.64 -2.92 -1.16; O -1.78 -1.00 -2.59", "H's_wavenumbers_cm⁻¹": [1194, 833, 720], "formation_energy_eV": {"r²SCAN": 2.64, "HSE06": 2.67, "DD-PBE0": 3.05, "HISS": 3.28, "HSE06, relaxed": 2.7}, "of_which_the_images'_correction_in_r²SCAN_eV": 0.12, "to_add_for_a_free_energy_eV": {"for its H, against 0.05 bar of H₂": {"100 °C": 0.29, "250 °C": 0.41}, "note": "Those two gases can't be in equilibrium together. In H₂, water sets a far lower potential for O, which wasn't calculated."}}, {"charge": "0", "starting_structures": "6, of which 2 gave electrons to the conduction band", "hydrogen_is": "H on metal", "hydrogen": [{"nearest_O_Å": 2.781, "its_metals": "Zn at 1.69 Å (2 O), In at 1.84 Å (4 O)", "Bader_charge_e": -0.39}], "trapped_electrons": {"of_the_highest_filled_level": "Zn with 2 O has 21% (and gains 0.39 e), In with 4 O has 18% (and gains 0.35 e)", "closest_of_those_metals": "Zn–In at 2.77 Å, against 2.90 in the perfect film"}, "from_the_chosen_site_Å": 0.48, "film's_change": {"furthest_move": "O by 1.52 Å", "move_over_0.5_Å": "5 O, 1 Ga, 2 In and 1 Zn", "bonds_broken": "2 In–O, 1 Ga–O and 1 Zn–O", "bonds_made": "2 In–O and 1 Zn–O"}, "trapped_electrons'_Kohn–Sham_level_eV": {"r²SCAN": -0.2, "HSE06": -0.77, "DD-PBE0": -1.55, "HISS": -1.33, "HSE06, relaxed": -0.76}, "formation_energy_eV": {"r²SCAN": 4.35, "HSE06": 4.33, "DD-PBE0": 4.35, "HISS": 4.64, "HSE06, relaxed": 4.32}}, {"charge": "−1", "starting_structures": "69, of which 49 gave electrons to the conduction band, 3 trapped their charge elsewhere in the film and 1 went to another place or bonding", "hydrogen_is": "H on metal", "hydrogen": [{"nearest_O_Å": 2.575, "its_metals": "Zn at 1.69 Å (2 O), In at 1.82 Å (4 O)", "Bader_charge_e": -0.41}], "trapped_electrons": {"of_the_highest_filled_level": "In with 4 O has 24% (and gains 0.82 e), Zn with 2 O has 19% (and gains 0.48 e)", "closest_of_those_metals": "In–Zn at 2.54 Å, against 3.23 in the perfect film"}, "from_the_chosen_site_Å": 2.16, "film's_change": {"furthest_move": "O by 1.73 Å", "move_over_0.5_Å": "8 O, 1 Ga, 2 Zn and 4 In", "bonds_broken": "4 In–O, 1 Ga–O and 2 Zn–O", "bonds_made": "5 In–O and 1 Zn–O"}, "atoms_within_3.5_Å_xyz": "H 0.00 0.00 0.00; Zn 0.61 -0.89 -1.30; In -1.74 0.55 0.04; O -1.27 0.50 2.18; O 1.88 0.45 -1.92; O 1.46 -2.44 -0.27; O -1.81 1.54 -1.85; Zn 2.57 -1.72 1.23; O -3.18 -0.95 0.33; O -1.35 -3.03 0.41; Ga -0.20 1.80 2.92", "H's_wavenumbers_cm⁻¹": [1610, 1017, 502], "trapped_electrons'_Kohn–Sham_level_eV": {"r²SCAN": -0.49, "HSE06": -1.14, "DD-PBE0": -1.92, "HISS": -1.68, "HSE06, relaxed": -1.24}, "formation_energy_eV": {"r²SCAN": 4.22, "HSE06": 3.94, "DD-PBE0": 3.59, "HISS": 3.89, "HSE06, relaxed": 3.9}, "of_which_the_images'_correction_in_r²SCAN_eV": 0.05, "to_add_for_a_free_energy_eV": {"note": "Those two gases can't be in equilibrium together. In H₂, water sets a far lower potential for O, which wasn't calculated."}}], "level_(+1/−1)_from_the_conduction_edge_eV": {"r²SCAN": 0.79, "HSE06": 0.63, "DD-PBE0": 0.27, "HISS": 0.31, "HSE06, relaxed": 0.6}, "stable_charge_at_the_conduction_edge,_before_any_hop": {"r²SCAN": "+1", "HSE06": "+1", "DD-PBE0": "+1", "HISS": "+1", "HSE06, relaxed": "+1"}, "those_methods_agree_on_it": true, "formation_energy_of_this_site's_vacancy_with_no_H,_before_any_settling_elsewhere,_by_charge_eV": {"+2": {"r²SCAN": 3.41, "HSE06": 3.64, "DD-PBE0": 4.4, "HISS": 4.73, "HSE06, relaxed": 3.68}, "0": {"r²SCAN": 3.47, "HSE06": 3.32, "DD-PBE0": 3.38, "HISS": 3.86, "HSE06, relaxed": 3.32}}, "energy_of_filling_it_from_H₂,_for_each_H,_with_electrons_at_the_conduction_edge_eV": {"from charge 0 to +1": {"r²SCAN": -0.83, "HSE06": -0.66, "DD-PBE0": -0.33, "HISS": -0.59, "HSE06, relaxed": -0.62}, "from charge +2 to +1": {"r²SCAN": -0.76, "HSE06": -0.97, "DD-PBE0": -1.35, "HISS": -1.46, "HSE06, relaxed": -0.98}}, "notes": ["At charge 0, in r²SCAN, the highest filled level lies over the conduction edge or within 0.6 eV of it, so in a larger cell the band may take its electrons."], "note_on_the_runs": "A run of rough relaxations has up to four, with the time of all and the steps of the longest.", "run_times": ["rough r²SCAN relaxations of a search, in our DFT code, 13 runs (161 atoms): 39 to 274 s each on 8 vCPUs (AMD EPYC).", "relaxations with a learned potential, and not DFT, 2 runs (161 atoms): 5 to 6 s each on one shared H100.", "rough r²SCAN relaxations of a search, in our DFT code, 28 runs (161 atoms): 147 to 1,923 s each on 4 vCPUs (AMD EPYC, Intel Xeon).", "r²SCAN relaxation and single point, in our DFT code, 3 runs (161 atoms): 146 to 461 s each on 8 vCPUs (AMD EPYC).", "single points in HSE06, DD-PBE0, HISS, with the search for lower states, in our DFT code, 2 runs (161 atoms): 41 to 44 s each on one H200.", "HSE06 relaxation and single point, in our DFT code, 2 runs (161 atoms): 20 to 30 s each on one H200.", "r²SCAN force constants by finite differences, in our DFT code, 3 runs (161 atoms): 206 to 249 s each on 8 vCPUs (AMD EPYC).", "single points in HSE06, DD-PBE0, HISS, with the search for lower states, in our DFT code (161 atoms): 145 s on one H100.", "HSE06 relaxation and single point, in our DFT code, 2 runs (161 atoms): 28 to 57 s each on one H100.", "single points in HSE06, DD-PBE0, HISS, with the search for lower states, in our DFT code (161 atoms): 748 s on 16 vCPUs (AMD EPYC).", "the molecule O₂ in each method, in our DFT code (2 atoms): 48 s on one H200.", "the molecule H₂ in each method, in our DFT code (2 atoms): 104 s on one H200.", "r²SCAN relaxation and single point, in our DFT code (161 atoms): 12 s on one H200.", "single points in r²SCAN, HSE06, DD-PBE0, HISS, with the search for lower states, in our DFT code (161 atoms): 153 s on one H200.", "single points in HSE06, with the search for lower states, in our DFT code (161 atoms): 38 s on one H200."]}